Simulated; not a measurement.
{"formula": "Y8PtAs3Te4", "space_group": "R-3m", "property": "magnetic ground state among collinear orders", "method": {"name": "r²SCAN+rVV10", "program": "dft", "known_error": "On metals with no moment on V to Ni or in an f shell in our tests, it told rightly whether a magnet has a net moment or is an antiferromagnet in 4 of 7, gave moments to 7 of 18 that have no magnetic order, and made weak magnets' moments several times too large. Its competing phases and elements may have used any of our builds. Put on one zero, their energies agreed within 0.13 meV per atom in nine of ten, but about one magnetic run in fifty ended in another state."}, "notes": ["The moments are spins alone, and a site's is that within a sphere whose radius is about 0.4 of its atom's shortest bond.", "A label such as Y2 counts that element's sites, in the structure's order.", "The values with spin–orbit coupling rest on a further run, with no atom moved and the spins started along c. All the others leave it out."], "caution": "Some of these results are doubtful; see the notes after them.", "values": {"magnetic_order": "ferromagnetic", "kind_of_order_is_decided_in_this_method": false, "net_moment_μB_per_formula_unit": 1.56, "magnetisation_T": 0.042, "site_moments_μB": {"Y2": 0.09}, "spin_polarisation_at_fermi_level_percent": -24, "with_spin_orbit": {"net_spin_moment_μB_per_formula_unit": 1.05}, "without_it_on_the_same_k_points": {"net_spin_moment_μB_per_formula_unit": 1.4}, "list_of_orders": [{"order": "parallel spins", "energy_meV_per_magnetic_atom": 0}, {"order": "no moments", "energy_meV_per_magnetic_atom": 8.1}]}, "structure": {"cell": {"a": 8.401, "c": 21.09}, "sites": [["Y", "6c", 0, 0, 0.2605], ["Y", "18h", 0.1628, 0.8372, 0.0724], ["Pt", "3a", 0, 0, 0], ["As", "9e", 0.5, 0, 0], ["Te", "3b", 0, 0, 0.5], ["Te", "9d", 0.5, 0, 0.5]], "relaxed_in": "r²SCAN+rVV10", "starting_structure": "a calculated one from the Alexandria database"}, "ground_state": {"method": "r²SCAN+rVV10", "program": "dft", "energy_above_hull_meV_per_atom": 41}, "notes_on_the_results": {"notes": ["By their coarse meshes of k-points, the list's energies can be several meV off.", "The polarisation is averaged over about 0.1 eV, and is negative since it favours the minority spin.", "The magnetic order is undecided, since a rougher run with opposed spins, which are slight within the atomic spheres, ended near or below parallel spins and wasn't followed up. The values are for the lowest of the other states. The pairs that Te bridges at over 140° are Y–Te–Y at 6.23 Å (180°) and 6.36 Å (180°). DFT often gives a metal weak moments that the real one lacks, so this one's may not be real.", "No state is clearly lower than this one, of those found from seven collinear starts. The list's distances and energies, per magnetic atom, are from rougher runs with fewer k-points, on the structure relaxed from parallel spins. With the full k-points, and relaxed only where that promised a gain, the best other state lies 8.7 meV per magnetic atom higher. One rougher run, whose opposed spins are slight within the atomic spheres, ended 1.5 meV per magnetic atom below parallel spins, and isn't counted among the other states. So parallel spins may lead by less or not at all. The atoms that count as magnetic here are 3/4 of the Y."]}}